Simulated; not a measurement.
{"film": "amorphous In–Ga oxide (In:Ga = 1:2)", "defect": "an oxygen vacancy", "method": "Plane-wave PAW DFT in VASP 6.6.1, with the potentials In_d, Ga_d_GW, Zn, O and H, at 450 eV, in a periodic amorphous cell of about 72 metal atoms, made self-consistent at the one k-point (¼, ¼, ¼). Each run begins with a rough one in PBEsol, which in a charged cell gives a BRMIX warning, as it starts from neutral atoms. Every run is a single point at a structure that r²SCAN relaxed in our DFT code, in a cell that a learned potential had quenched. A defect's structure is a minimum from a search about one site. It needn't be the lowest there, nor its charge the stable one. The cell has one defect for about 100 O, and a uniform background cancels any charge. Its O are matched to the perfect film's by the least movement, which also names any vacant site, and a distance from the defect is from the nearest of that site and its H. The O K edge is the absorption of X-rays by one O's 1s electron, in the dipole approximation, as the mean of three polarisations. The cell is made self-consistent, without spin, with a whole 1s electron or half of one taken from that O and from the cell, in the meta-GGA r²SCAN or LAK. With that density held, the empty levels are found at four special k-points. A line's energy is its level, plus the cost in total energy of the whole hole in the same functional, plus one constant for each method, which puts crystalline ZnO's highest peak at 537.6 eV, the median of seven published spectra, which span 1.1 eV. Lines are Gaussians, 1 eV wide at half height, and there are no vibrations or excitations of a second electron. Everything is for 528 to 548 eV. The edge is where the cross-section first reaches 0.25 Mb, the mean energy is weighted by it, and a peak is a maximum that stands out by 3% of the highest. An initial-state shift is the depth of r²SCAN's 1s level with no hole, less the mean in the perfect cell. For that, the levels of the half of the atoms that lie furthest from the defect are aligned with the perfect cell's. The O is the hydroxyl's, or at a vacancy the one within 4 Å whose level the vacancy changes most, up or down. It's compared with the O at the same site of the perfect film. A film's spectrum would be the mean over all its O. In, Ga and Zn count as bonded to O within 2.65, 2.35 and 2.5 Å, and to H within 2.45, 2.2 and 2.25, and H to O within 1.3.", "film's_making": "The film is modelled by 8 cubic, periodic and stoichiometric cells of 180 atoms, with no surface and no hydrogen of their own. A learned potential cooled each from a melt, at 10 K/ps from 1,900 to 700 K, at no pressure. r²SCAN relaxed the cells to zero pressure, though a cube keeps a shear stress of about 1 GPa, and aged them: it put a vacancy (neutral, and +2) or a proton at each O, or a hydride beside each metal atom, relaxed, undid that and relaxed again, and kept any form that was over 0.04 eV lower with no O–O or metal–metal bond. A wider search can still find lower ones. A sputtered or ALD film isn't made so, and its structure may differ.", "known_errors": "At three sites in r²SCAN with a whole hole, a 3×3×3 mesh in place of the four k-points changed the cross-section by 1% on average, and moved the edge and peaks by at most 0.1 eV, though a faint peak can come or go. No larger cell was tried, and no second code has repeated a spectrum.", "lab_check": "Six measured peaks of crystalline β-Ga₂O₃, In₂O₃ and Mg(OH)₂ were compared with our nearest ones. On the scale that we had fixed beforehand, from the highest peaks of ZnO and MgO, r²SCAN's with a whole hole were 1.0 eV off on average, or 30% of the peaks' spacing, which misses our bar of 15%. That matched different peaks of MgO, so after seeing the spectra we set the scale here on ZnO alone. On it the miss is 0.5 eV (15%) with a whole hole in either functional, which is no fresh test. Half a hole does as well on the oxides, but gives no separate first peak in the hydroxide. The heights weren't checked, and we found no measured spectrum of a film like these or of a defect.", "series": "O K edges: oxygen vacancies in amorphous In–Ga oxide (In:Ga = 1:2)", "cell": {"name": "cell 8, site 115", "atoms_with_no_defect": "In24 Ga48 O108", "side_Å": 13.18, "film's_density_g/cm³": 5.82}, "charge": "0", "metals_about_the_vacant_site_in_the_perfect_film": "In2Ga", "atoms_within_4_Å_of_the_defect_or_described_below,_by_their_numbers_in_this_cell,_xyz_in_Å": "the vacant site: 0.00 0.00 0.00; Ga 59: 0.43 1.15 0.80; In 19: -1.61 -0.66 0.22; In 3: 0.58 -1.17 -1.95; O 143: -1.42 -0.58 -2.03; O 139: 2.05 1.84 -0.15; O 110: -0.87 -1.78 1.97; O 133: -0.34 -2.70 -0.71; O 136: 2.44 -0.99 -1.07; O 172: 1.31 0.91 2.42; O 154: -0.67 2.64 1.02; O 150: 1.34 1.05 -2.56; Ga 64: 3.07 0.74 -1.25; Ga 33: 0.23 -3.13 1.32; O 83: -1.27 2.61 -2.07; O 149: -3.46 0.56 1.17; Ga 63: 0.44 2.67 -2.53; O 93: 2.02 -3.01 0.88; O 85: -3.32 -1.93 -0.07; In 12: -2.63 2.44 1.75", "O": "atom 143", "is": "the most changed O within 4 Å", "neighbours_(and_how_many_O_each_metal_has)": "Ga at 1.81 Å (4 O), In at 2.08 Å (5 O), In at 2.26 Å (5 O)", "from_the_defect_Å": 2.54, "in_the_perfect_film": "Ga at 1.78 Å (4 O), In at 2.12 Å (6 O), In at 2.22 Å (6 O)", "moved_from_there_Å": 0.16, "initial-state_shift_in_r²SCAN_eV": -0.1, "of_which_the_change_from_the_perfect_film_eV": 0.4, "absorption_in_the_perfect_film": {"cross-section_in_Mb_at_every_0.5_eV_from_528_eV": {"r²SCAN, whole hole": "0.00 0.00 0.00 0.00 0.01 0.03 0.11 0.28 0.54 0.69 0.70 0.83 0.95 0.82 0.65 0.55 0.62 0.73 0.71 0.67 0.63 0.60 0.61 0.59 0.57 0.57 0.57 0.50 0.42 0.39 0.40 0.35 0.31 0.33 0.35 0.34 0.32 0.32 0.35 0.38 0.41", "r²SCAN, half a hole": "0.00 0.00 0.00 0.00 0.02 0.07 0.15 0.31 0.50 0.57 0.64 0.75 0.86 0.93 0.80 0.67 0.75 0.83 0.86 0.85 0.78 0.75 0.73 0.69 0.69 0.73 0.72 0.62 0.55 0.55 0.49 0.42 0.40 0.40 0.39 0.37 0.36 0.38 0.40 0.42 0.46", "LAK, whole hole": "0.00 0.00 0.00 0.00 0.01 0.04 0.13 0.33 0.57 0.67 0.68 0.83 0.94 0.79 0.63 0.57 0.65 0.71 0.67 0.63 0.58 0.57 0.60 0.59 0.54 0.51 0.51 0.48 0.41 0.39 0.39 0.34 0.31 0.33 0.36 0.35 0.32 0.32 0.35 0.38 0.41"}, "peaks_in_eV_(and_Mb)": {"r²SCAN, whole hole": "534.0 (0.95), 536.6 (0.73), 545.1 (0.35)", "r²SCAN, half a hole": "534.4 (0.93), 537.2 (0.87), 540.7 (0.73)", "LAK, whole hole": "533.9 (0.94), 536.5 (0.71), 539.1 (0.60), 545.1 (0.36)"}, "edge_eV": {"r²SCAN, whole hole": 531.43, "r²SCAN, half a hole": 531.35, "LAK, whole hole": 531.33}, "mean_energy_eV": {"r²SCAN, whole hole": 538.45, "r²SCAN, half a hole": 538.7, "LAK, whole hole": 538.4}}, "absorption_with_the_defect": {"cross-section_in_Mb_at_every_0.5_eV_from_528_eV": {"r²SCAN, whole hole": "0.00 0.00 0.00 0.00 0.01 0.07 0.28 0.53 0.58 0.56 0.65 0.82 1.00 0.94 0.70 0.56 0.60 0.71 0.69 0.62 0.55 0.51 0.48 0.48 0.51 0.54 0.54 0.51 0.48 0.48 0.47 0.41 0.34 0.31 0.31 0.28 0.26 0.28 0.31 0.34 0.35", "r²SCAN, half a hole": "0.00 0.00 0.00 0.00 0.03 0.14 0.35 0.59 0.60 0.51 0.53 0.69 0.95 1.08 0.91 0.73 0.80 0.88 0.86 0.79 0.72 0.63 0.58 0.60 0.64 0.66 0.64 0.59 0.60 0.63 0.58 0.48 0.42 0.39 0.34 0.30 0.31 0.35 0.37 0.37 0.38", "LAK, whole hole": "0.00 0.00 0.00 0.00 0.01 0.10 0.32 0.53 0.56 0.55 0.66 0.84 1.00 0.90 0.67 0.56 0.62 0.69 0.65 0.58 0.52 0.47 0.46 0.49 0.52 0.51 0.49 0.47 0.47 0.46 0.44 0.39 0.33 0.31 0.31 0.28 0.26 0.28 0.32 0.34 0.34"}, "peaks_in_eV_(and_Mb)": {"r²SCAN, whole hole": "534.1 (1.01), 536.6 (0.72), 540.7 (0.54)", "r²SCAN, half a hole": "531.7 (0.63), 534.4 (1.08), 536.6 (0.89), 540.6 (0.66), 542.5 (0.63)", "LAK, whole hole": "534.1 (1.00), 536.5 (0.69), 540.1 (0.52)"}, "edge_eV": {"r²SCAN, whole hole": 530.94, "r²SCAN, half a hole": 530.79, "LAK, whole hole": 530.86}, "mean_energy_eV": {"r²SCAN, whole hole": 538.18, "r²SCAN, half a hole": 538.35, "LAK, whole hole": 538.12}}, "change_from_the_perfect_film_eV": {"edge": {"r²SCAN, whole hole": -0.49, "r²SCAN, half a hole": -0.55, "LAK, whole hole": -0.47}, "mean energy": {"r²SCAN, whole hole": -0.27, "r²SCAN, half a hole": -0.35, "LAK, whole hole": -0.27}}, "run_times": ["r²SCAN ground state, with core levels and field gradients, in VASP, 2 runs (179 to 180 atoms): 739 to 852 s each on 16 vCPUs (AMD EPYC).", "r²SCAN single point with a core hole, and its absorption at that density, in VASP, 2 runs (179 to 180 atoms): 2,244 to 2,608 s each on 16 vCPUs (AMD EPYC, Intel Xeon).", "r²SCAN single point with half a core hole, and its absorption at that density, in VASP, 2 runs (179 to 180 atoms): 1,567 to 2,359 s each on 16 vCPUs (AMD EPYC, Intel Xeon).", "LAK single point with a core hole, and its absorption at that density, in VASP, 2 runs (179 to 180 atoms): 3,024 to 3,295 s each on 16 vCPUs (AMD EPYC).", "LAK ground state, with core levels and field gradients, in VASP, 2 runs (179 to 180 atoms): 830 to 1,364 s each on 16 vCPUs (Intel Xeon)."]}